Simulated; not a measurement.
{"formula": "RbBr", "space_group": "Fm-3m", "property": "the cohesive energy", "method": {"name": "diffusion Monte Carlo on cohesion, starting from the crystal as relaxed in r²SCAN+rVV10", "program": "QMCPACK 4.4.0; Quantum ESPRESSO 7.5", "as_run": ["QMCPACK calculated the energy by diffusion Monte Carlo, with the nodes of LDA's orbitals, for the structure that r²SCAN+rVV10 relaxed, and moved no atom."], "by_quantity": ["cohesive energy: diffusion Monte Carlo"], "in_general": "Fixed-node diffusion Monte Carlo on LDA's orbitals with ccECP pseudopotentials, extrapolated from two supercells and two time steps, without vibrations or spin–orbit coupling. In our tests this set-up missed twelve simple crystals' measurements without zero-point energy (Goldzak et al., 2022) by 0.05 eV per atom on average and 0.12 at most. r²SCAN's average was 0.06. This set-up missed some compounds of Ti or later groups' metals by up to 0.8. Quantum ESPRESSO gives the crystal's orbitals and size corrections, and QMCPACK its energy. The free atoms are QMCPACK's on PySCF's orbitals, or PySCF's alone for H, Li, Be, Na and Mg. Our own scripts extrapolate the energies.", "caveats": ["Spin–orbit coupling, which is left out, lowers the free atoms by about 0.08 eV per atom, by measured or calculated levels, so the cohesive energy of RbBr is too high by up to about that much, here and in a functional alike.", "The error is that of the walks' statistics and of the extrapolation from two supercells to an endless crystal, with an allowance for the fixed nodes and the pseudopotentials. That allowance, 0.06 eV per atom, mostly cancels between two forms of one formula. But a run scatters by about 0.02, or about its statistical error where that is larger, and such scatter doesn't cancel."]}, "notes": ["QMCPACK calculated the energy by diffusion Monte Carlo, with the nodes of LDA's orbitals, for the structure that r²SCAN+rVV10 relaxed, and moved no atom.", "The error is that of the walks' statistics and of the extrapolation from two supercells to an endless crystal, with an allowance for the fixed nodes and the pseudopotentials. That allowance, 0.06 eV per atom, mostly cancels between two forms of one formula. But a run scatters by about 0.02, or about its statistical error where that is larger, and such scatter doesn't cancel. The statistical error is a chosen aim, which longer walks would lower."], "structure": {"cell": {"a": 6.847}, "sites": [["Rb", "4a", 0, 0, 0], ["Br", "4b", 0.5, 0.5, 0.5]], "relaxed_in": "r²SCAN+rVV10", "starting_structure": "a measured one from the Crystallography Open Database"}, "values": {"cohesive_energy_by_diffusion_Monte_Carlo_in_eV_per_atom": 3.15, "correction_by_diffusion_Monte_Carlo_to_the_cohesive_energy_in_eV_per_atom": 0.01}, "notes_on_the_results": {"notes": ["Cohesive energy by diffusion Monte Carlo: 3.15 ± 0.08 eV per atom, from free atoms with the same pseudopotentials, without zero-point motion.", "r²SCAN+rVV10 itself gives 3.14 eV per atom, so the correction by diffusion Monte Carlo is 0.01 ± 0.08.", "The walks were in supercells of 8 and 32 atoms at a time step of 0.025 Ha⁻¹, and in the smaller at 0.05 too. Their cohesive energies were first corrected in LDA, by −0.007 and −0.003 eV per atom for their k-points, and by −0.581 and −0.145 for their size, after Kwee, Zhang and Krakauer (2008). The extrapolation to an endless crystal then changes the larger's by +0.030, and that to no time step by +0.002. The walks' statistics alone give an error of 0.020. Spin–orbit coupling, which is left out, lowers the free atoms by about 0.08 eV per atom, by measured or calculated levels, so the cohesive energy of RbBr is too high by up to about that much, here and in a functional alike."], "on_the_method": {"uncertainty_of_the_calculation": {"cohesive energy": "0.08 eV per atom"}}}, "run_times": {"this_calculation": ["Quantum ESPRESSO, LDA ground states without and with the KZK finite-size correction (2 atoms, 6×6×6 k-mesh, 160 Ry cutoff): 15 s on 16 vCPUs (AMD EPYC)."]}}